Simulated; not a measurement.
{"formula": "MgHgTe2", "space_group": "I-42d", "property": "point defect", "of": {"defect": "Li on Hg's site"}, "method": {"name": "r²SCAN+rVV10 supercell at one k-point, searched from several starting structures in PBEsol, corrected for its size, and set against HSE06's band edges", "program": "VASP 6.6.1, with our DFT code for the band edges and the permittivity, and pydefect 0.10.1 for the correction", "known_error": "Twenty-four acceptors' levels were 0.26 eV from measured ones on average, and mostly too deep, and localised holes were up to 0.8 eV too deep; formation energies were 0.5 eV off for Schottky and Frenkel pairs, nearly all in halides, and a like calculation of neutral oxygen vacancies was 0.8 eV off."}, "notes": ["Charges from +1 to −1 were calculated, in a supercell of 48 atoms whose images lie 12.1 Å apart. There, at one mean-value k-point, away from Γ, VASP relaxed ten defect structures with PBEsol, and then, with r²SCAN+rVV10, the best at each charge that the defect held. A relaxation stops, often at its first step in the second functional, once it is predicted to gain under 4 meV more in the first or 8 meV in the second, and that gain is counted. One that runs out of steps may have up to 50 meV left. The size correction (after Kumagai and Oba) uses a static permittivity of 12.3 to 13.8 by axis.", "Only the nearest neighbours are listed, so longer bonds may be left out.", "The remaining notes are on the crystal's structure and ground state.", "The gap in r²SCAN+rVV10 is typically 20 to 30% too narrow, by our tests.", "With spin–orbit coupling a gap in r²SCAN+rVV10 is usually too narrow, so it needn't be nearer the real one than the gap without."], "caution": "Some of these results are doubtful; see the notes after them.", "structure": {"cell": {"a": 6.464, "c": 13.029}, "sites": [["Mg", "4a", 0, 0, 0], ["Hg", "4b", 0, 0, 0.5], ["Te", "8d", 0.2431, 0.25, 0.125]], "relaxed_in": "r²SCAN+rVV10", "starting_structure": "a calculated one from the Alexandria database"}, "values": {"host_band_gap_eV": 1.63, "stable_charges": [0, -1], "further_charges_may_be_stable": true, "transition_levels": [{"charges": "0/-1", "above_valence_band_eV": 0.08, "below_conduction_band_eV": 1.56}], "formation_energy_with_fermi_level_at_valence_band_top_eV": {"+1": 1.11, "0": 0.99, "-1": 1.06}, "formation_energy_with_fermi_level_in_mid_gap_eV": 0.25, "growth_for_these_energies": {"favours_the_defect": "most", "chemical_potentials_from_elements_at_0_K_eV": {"Li": -1.72, "Hg": -0.23}, "in_equilibrium_with": ["the phases into which the crystal would decompose, in its place", "solid HgTe from the Materials Project", "solid MgTe from the Materials Project", "solid Li₂Te from the Materials Project", "solid MgTe₂ from the Materials Project"]}, "unpaired_electrons": {"0": 1, "-1": 0}}, "ground_state": {"method": "r²SCAN+rVV10", "program": "our DFT code", "energy_above_hull_meV_per_atom": 15, "magnetic_order": "none"}, "notes_on_the_results": {"notes": ["Aligned by the mean electrostatic potential, HSE06's valence-band top lies 0.24 eV below r²SCAN+rVV10's, and its conduction-band bottom 0.14 eV above r²SCAN+rVV10's, whose gap is 1.25 eV with the supercell's settings. These values leave out spin–orbit coupling, which narrows the ground state's gap by 0.24 eV. Unless it is said below, a deep level stays put while those edges move, so its depth changes by that edge's shift.", "At the level (0/−1) the hole is localised on a single Te (one with 1 Hg, 1 Li and 2 Mg neighbours), though it is at the point of spreading. Its energy is taken from the orbital that it empties, in the distorted cell with that orbital filled, since r²SCAN would spread it out, and moves with the valence-band top from r²SCAN to HSE06. In our tests holes that spread this far over their neighbours came out 0.2 to 0.3 eV too deep in a cell of the usual size. So this acceptor may really be shallow. It isn't known whether the defect can turn positive, since no starting structure put a second hole into the first one's distortion.", "At a charge of −1, it has 4 Te at 2.74 Å, where Hg had 4 Te at 2.83 Å. At a charge of 0 the defect has the localised hole. 44% of its orbital is on one Te, with 16% in all on two more Te, up to 4.4 Å away. The first Te's bond to Li, of 2.73 Å, lengthens by 0.39 Å, its 2 bonds to Mg, of 2.75 Å, lengthen by 0.06 Å, and its bond to Hg, of 2.80 Å, lengthens by 0.07 Å. The Te moves 0.32 Å relative to those neighbours.", "At a charge of +1 it or the atoms near it can rearrange, but the best such structure that was found misses being stable by 0.13 eV where it comes nearest: it has 4 Te at 2.63 to 2.79 Å, where Hg had 4 Te at 2.83 Å, and lies 0.6 Å off the site, and 2 Te atoms have moved 0.9 to 1.0 Å off their sites, and two Te have formed a bond of 2.82 Å.", "These energies put the crystal 15 meV per atom above its competing phases of other formulas, which is within the functional's error, so it is taken as level with them, which narrows the chemical potentials' range or fixes them.", "These further numbers aren't settled. The distortion that traps the hole costs 0.35 eV, so that its light would peak at 1.21 eV.", "With the Fermi level less than 0.57 eV below the conduction-band bottom its energy is below zero, so it would form until it had pushed the Fermi level back.", "Another form of this crystal is 3 meV per atom lower, so this one may be unstable to a distortion that this supercell can't hold."]}, "run_times": {"this_property": ["Our DFT code, r²SCAN single point, 2 runs (8 atoms): 9 s (32 k-points) and 13 s (147 k-points) on 4 vCPUs (AMD EPYC).", "Our DFT code, r²SCAN single point with band energies, 3 runs (8 atoms): from 9 s (32 k-points, bands at 3 k-points) to 14 s (75 k-points, bands at 4 k-points) on 4 vCPUs (AMD EPYC), summing to 36 s.", "Our DFT code, HSE06 single point (8 atoms, 75 k-points): 50 s on 16 vCPUs (AMD EPYC).", "Our DFT code, r²SCAN DFPT Γ-point phonons, permittivity and Born charges with their ground state (8 atoms, 75 k-points, further k-points of its own for the field's response): 32 s on 16 vCPUs (AMD EPYC).", "pydefect, finite-size charge corrections, 16 runs: 2 to 3 s each on 4 vCPUs, summing to 39 s.", "Its runs, timed or not, include those on the perfect crystal, and any on an element, but not those behind its hull of competing phases."]}}